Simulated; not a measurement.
{"molecule": "BH(OH)", "what": "The cross section and rate for the ionisation of hydrido(hydroxo)boron by electrons, with its polarisability, in the gas", "formula": "H2BO", "ligands": {"OH": "hydroxo"}, "about": "Each species is calculated as one molecule in vacuum, in its lowest form found. Molecules are chosen to fill series, and some have never been made.", "series": ["The ions of MH(OH), in the gas", "The ions of B(OH)X, in the gas", "The ions of BHX, in the gas", "The ions of BHₙ(OH), in the gas", "The ions of BH₂₋ₙ(OH)ₙ, in the gas", "The ions of BH(OH)ₙ, in the gas"], "method": {"structure": "The lowest form found of the neutral, a doublet, from starts that the learned potential OrbMol-v2 proposed. It was relaxed in ωB97X-D3(BJ), in PySCF.", "cross_section": "The binary-encounter-Bethe (BEB) model of Kim and Rudd (Phys. Rev. A 50, 3954), a formula with no fitted constant, on the binding and kinetic energies of Hartree–Fock orbitals from PySCF 2.15.1. Those are in def2-TZVP. The level with the largest share (100%) of the orbital that ωB97X-D3(BJ)'s ion lacks is moved to ωB97M-V's vertical ionisation energy, as is any that lies above that, and the others keep Hartree–Fock's energies, which are often too deep. The rates depend strongly on those levels, so they're rougher than the peak. It's the total over all the ions that a collision gives, but leaves out excitation followed by autoionisation. Orbitals of like energies are listed together.", "on_G₀W₀'s_levels": "The same sum, on ωB97X-D3(BJ)'s orbitals in that basis, with their binding energies from PySCF's G₀W₀ (density-fitted, by analytic continuation), and with no level moved. Each estimates a band of the photoelectron spectrum, without spin–orbit coupling, though beyond about 20 eV a real band often breaks up into satellites. Levels that DFT puts deeper than 40 eV only keep DFT's energies, and are marked so. A level's make-up is Löwdin's, in the free atoms' orbitals. Each spin has levels of its own, which only roughly stand for the ion's multiplets.", "dipole_and_polarisability": "ωB97M-V without its VV10 term, in PySCF, with all electrons in x2c-TZVPPall and diffuse functions. The polarisability is the electronic part alone, from the dipole in small static fields."}, "checks_against_measurements": ["On 13 measured peak cross sections of main-group molecules (etchants, CO2 and halides of Si, Ga, Ge and Sn), BEB on Hartree–Fock's levels is off by a mean of 1.54 Å² (20.6%), and it misses the limits that were set beforehand (20% in values, 50% in their differences, and 85% of those with the right sign). Its mean signed error is -9.8%, and its largest is 3.71 Å². Its differences between related molecules are 38% off, and 10 of the 11 that are clearly not zero have the right sign. On those 13, BEB on G₀W₀'s levels is off by 22.7%, and misses the limits too. On 7 more (alcohols, oxides of nitrogen and C2H2), which are too few to judge, the two are off by 12.5% and 20.6%, or 16.1% and 19.5% with a rough value for SiMe4.", "The rates, and the cross sections away from the peak, aren't checked.", "On 240 measured photoelectron bands up to 20 eV, of 50 small closed-shell molecules with no metal (matched in order), G₀W₀ is off by a mean of 0.24 eV (1.6%) and at most 1.0 eV, which passes the limit of 3% that was set beforehand. On 58 measured first bands of closed shells, many with heavy atoms, G₀W₀ is off by a mean of 0.15 eV (1.3%) and at most 0.5 eV, which passes the limit of 3% that was set beforehand. Radicals' aren't checked.", "On 16 measured polarisabilities (of hydrides, halides, three metallocenes and OsO4), ωB97M-V is off by a mean of 0.31 Å³ (3.6%), which passes the limit of 6% that was set beforehand, as do its trends. It had no case like this one, so this counts as unchecked."], "vertical_ionisation_energy_eV": {"ωB97M-V": 8.28, "PBE0-D3(BJ)": 8.54, "r²SCAN-D4": 8.57, "B2GP-PLYP-D3(BJ)": 8.38, "CCSD(T)": 8.35}, "Hartree–Fock_orbitals_[binding_eV,kinetic_eV,electrons]": [[9.1, 27.9, 1, "moved to the ionisation energy"], [14.9, 25.6, 1], [15.2, 55.9, 2], [15.9, 27.9, 1], [16.4, 59.2, 1], [17.4, 57.0, 1], [21.2, 50.3, 2], [37.8, 73.1, 2], [207.9, 296.8, 2], [560.4, 794.4, 2]], "BEB_cross_section_Å²": {"10 eV": 0.198, "12 eV": 0.418, "15 eV": 0.685, "20 eV": 1.46, "30 eV": 2.73, "50 eV": 3.8, "70 eV": 4.07, "100 eV": 4.01, "200 eV": 3.25, "500 eV": 1.95, "1000 eV": 1.2}, "its_peak": {"eV": 78, "Å²": 4.08}, "BEB_rate_coefficient_for_Maxwellian_electrons_m³_per_s": {"kT = 2 eV": {"value": 2.1e-16, "with_the_methods'_highest_and_lowest_ionisation_energies": [1.7e-16, 2.1e-16]}, "kT = 3 eV": {"value": 1.2e-15, "with_the_methods'_highest_and_lowest_ionisation_energies": [1e-15, 1.2e-15]}, "kT = 5 eV": {"value": 6.1e-15, "with_the_methods'_highest_and_lowest_ionisation_energies": [5.7e-15, 6.1e-15]}, "kT = 10 eV": {"value": 2.9e-14, "with_the_methods'_highest_and_lowest_ionisation_energies": [2.7e-14, 2.9e-14]}}, "on_G₀W₀'s_levels": {"G₀W₀_levels_[binding_eV,kinetic_eV,electrons,make-up]": [[8.5, 28.7, 1, "55% B 2p, 22% B 2s"], [14.2, 56.3, 2, "86% O 2p"], [14.5, 26.9, 1, "48% H 1s, 20% B 2s"], [15.1, 60.0, 1, "84% O 2p"], [15.2, 28.5, 1, "44% H 1s, 21% B 2p"], [15.8, 58.3, 1, "75% O 2p"], [20.1, 51.4, 2, "66% O 2p"], [33.0, 73.9, 2, "70% O 2s"], [187.5, 296.3, 2, "99% B 1s", "DFT's"], [524.1, 793.8, 2, "100% O 1s", "DFT's"]], "BEB_cross_section_Å²": {"10 eV": 0.158, "12 eV": 0.364, "15 eV": 0.662, "20 eV": 1.56, "30 eV": 2.92, "50 eV": 4.05, "70 eV": 4.33, "100 eV": 4.26, "200 eV": 3.46, "500 eV": 2.07, "1000 eV": 1.27}, "its_peak": {"eV": 78, "Å²": 4.35}, "BEB_rate_coefficient_for_Maxwellian_electrons_m³_per_s": {"kT = 2 eV": 1.8e-16, "kT = 3 eV": 1.1e-15, "kT = 5 eV": 6.2e-15, "kT = 10 eV": 3e-14}, "agreement": "Its first level, at 8.51 eV, is 3% above ωB97M-V's vertical ionisation energy. Its peak is 6% above that on Hartree–Fock's levels, and its rate at kT = 3 eV is 5% below theirs."}, "in_ωB97M-V": {"dipole_moment_D": 1.36, "mean_polarisability_Å³": 3.74}, "atoms_in_ωB97X-D3(BJ)_Å": "B 0.000 0.000 0.000; H -0.313 -0.858 -0.781; O 0.138 -0.270 1.305; H 0.391 0.483 1.848", "run_times": ["ωB97X-D3(BJ) relaxations of a neutral species, with its vibrations, and its single points in four functionals and with spin–orbit coupling, and its ions at that structure, its Hartree–Fock orbitals and its dipole in small fields, in PySCF (4 atoms): 74 s on 4 vCPUs (AMD EPYC).", "ωB97X-D3(BJ) single points of a neutral and its cation, with the neutral's Hartree–Fock orbitals and G0W0 levels, in PySCF (4 atoms): 11 s on 4 vCPUs (AMD EPYC)."]}